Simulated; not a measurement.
{"formula": "ZrMnFe", "space_group": "Pm", "property": "electric field gradients and quadrupole couplings", "method": {"name": "r²SCAN", "program": "dft", "known_error": "In our tests on 74 crystals, none a known magnet or with a U, 83 quadrupole couplings lay typically 10% from the measured ones, but small ones can be far off, and in four salts with nearly degenerate d orbitals Fe's Mössbauer splittings were mostly 1.6 to 3 times too large."}, "notes": ["The gradients are for atoms at rest. Vzz is the tensor's principal value of largest size. A coupling is the size of eQVzz/h, for the isotope's tabulated quadrupole moment Q (Stone, IAEA, INDC(NDS)-0833, 2021). A site's number counts its element's sites in the structure's order.", "The gradients are those of the magnetic state, whose order, uneven filling of the orbitals or slight distortion can give a site a gradient or an asymmetry that the structure's symmetry forbids. Where it makes a site's atoms differ, the largest is given. An NQR line leaves out the hyperfine field of that order, which would split it.", "The remaining notes are on the crystal's structure and ground state.", "r²SCAN puts the magnetic metals Cr, Fe and Co too low in energy beside many of their compounds, so one that has been made can seem unstable, most of all where that element is among its competing phases.", "r²SCAN can give a metal moments that are too large, or that the real one lacks, and can choose the wrong order.", "r²SCAN's large moments on Mn made several metals' volumes over 5% too large in our tests."], "caution": "The crystal's structure or ground state is in some doubt; see the notes after the results.", "values": {"sites": {"Zr1": {"Vzz_1e21_V_per_m2": -1.65, "asymmetry": 0.15, "isotope": "91Zr", "quadrupole_coupling_size_MHz": 7.01, "highest_NQR_line_MHz": 2.09}, "Zr2": {"Vzz_1e21_V_per_m2": -1.32, "asymmetry": 0.47, "isotope": "91Zr", "quadrupole_coupling_size_MHz": 5.63, "highest_NQR_line_MHz": 1.63}, "Mn1": {"Vzz_1e21_V_per_m2": -1.97, "asymmetry": 0.03, "Vzz_axis": "at 18° to its shortest bond (to Fe)", "isotope": "55Mn", "quadrupole_coupling_size_MHz": 15.7, "highest_NQR_line_MHz": 4.71}, "Mn2": {"Vzz_1e21_V_per_m2": -2.43, "asymmetry": 0.19, "Vzz_axis": "towards a neighbouring Fe", "isotope": "55Mn", "quadrupole_coupling_size_MHz": 19.4, "highest_NQR_line_MHz": 5.78}, "Mn3": {"Vzz_1e21_V_per_m2": -2.46, "asymmetry": 0.16, "Vzz_axis": "at 42° to its shortest bond (to Mn)", "isotope": "55Mn", "quadrupole_coupling_size_MHz": 19.7, "highest_NQR_line_MHz": 5.87}, "Fe1": {"Vzz_1e21_V_per_m2": -1.99, "asymmetry": 0.11}, "Fe2": {"Vzz_1e21_V_per_m2": -4.39, "asymmetry": 0.28}, "Fe3": {"Vzz_1e21_V_per_m2": -4.96, "asymmetry": 0.19}, "Fe4": {"Vzz_1e21_V_per_m2": -4.95, "asymmetry": 0.08}}}, "structure": {"cell": {"a": 5.043, "b": 8.415, "c": 5.052, "beta": 119.55}, "sites": [["Zr", "2c", 0, 0.1904, 0], ["Zr", "2c", 0.3324, 0.3184, 0.6671], ["Mn", "1a", 0.043, 0, 0.5153], ["Mn", "1a", 0.525, 0, 0.5051], ["Mn", "2c", 0.6655, 0.2478, 0.3312], ["Fe", "1a", 0.5237, 0, 0.0003], ["Fe", "1b", 0.332, 0.5, 0.1663], ["Fe", "1b", 0.832, 0.5, 0.6659], ["Fe", "1b", 0.8331, 0.5, 0.1651]], "relaxed_in": "r²SCAN", "starting_structure": "a calculated one from the Alexandria database"}, "ground_state": {"method": "r²SCAN", "program": "dft", "energy_above_hull_meV_per_atom": 54, "magnetic_order": "ferrimagnetic"}, "notes_on_the_results": {"notes": ["By Löwdin's projections, Mn1's d orbitals hold 5.65 electrons, and dxy + dx²−y² − (dxz + dyz)/2 − dz² is 0.00, with z along the axis of Vzz; Mn2's d orbitals hold 5.67 electrons, and dxy + dx²−y² − (dxz + dyz)/2 − dz² is −0.09, with z along the axis of Vzz; Mn3's d orbitals hold 5.73 electrons, and dxy + dx²−y² − (dxz + dyz)/2 − dz² is −0.04, with z along the axis of Vzz. These counts move charge from anions to cations, so they compare only between sites with like neighbours, and to about 0.03 electron. A positive imbalance makes Vzz more positive, but uneven p orbitals, which aren't counted, often outweigh it.", "At Zr1, Zr2, Fe1, Fe2, Fe3 and Fe4, a coarser mesh of k-points may change the gradient by up to a quarter, or by 0.04 × 10²¹ V/m² where it is small.", "The remaining notes are on the crystal's structure and ground state.", "The crystal's relaxation began in space group Amm2 with 12 atoms in the primitive cell, and didn't keep that symmetry.", "Another structure of this formula, one from the Materials Project in space group Amm2, lies 12 meV per atom below the crystal.", "Against the structure on which the magnetic orders were first compared, the lowest one's relaxation strains the crystal by up to 1.4% and shifts atoms by up to 0.15 Å."]}, "run_times": {"this_property": ["r²SCAN single point with electric field gradients, 2 runs (12 atoms, spin-polarised): 2.3 min (480 k-points) and 3.4 min (1,024 k-points) on 16 vCPUs (AMD EPYC).", "r²SCAN single point (12 atoms, 512 k-points, spin-polarised): 8.6 min on 16 vCPUs (Intel Xeon).", "Together these used 3.8 vCPU-hours."]}}